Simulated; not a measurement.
{"formula": "Co2TiSn", "space_group": "Fm-3m", "property": "magnetic ground state among collinear orders", "method": {"name": "r²SCAN", "program": "dft", "known_error": "On metals of V to Ni other than oxides and halides in our tests, it told rightly whether a magnet has a net moment or is an antiferromagnet in 82 of 96, made strong magnets' net moments 14% too large on average, and gave moments to 13 of 22 that have no magnetic order."}, "notes": ["The moments are spins alone, and a site's is that within a sphere whose radius is about 0.4 of its atom's shortest bond.", "The values with spin–orbit coupling rest on a further run, with no atom moved and the spins started along c. All the others leave it out.", "The polarisation is averaged over about 0.1 eV.", "r²SCAN can give a metal moments that are too large, or that the real one lacks, and can choose the wrong order."], "caution": "Some of these results are doubtful; see the notes after them.", "structure": {"cell": {"a": 6.056}, "sites": [["Co", "8c", 0.25, 0.25, 0.25], ["Ti", "4a", 0, 0, 0], ["Sn", "4b", 0.5, 0.5, 0.5]], "relaxed_in": "r²SCAN", "starting_structure": "a measured one from the Crystallography Open Database"}, "values": {"magnetic_order": "ferromagnetic", "kind_of_order_is_decided_in_this_method": true, "net_moment_μB_per_formula_unit": 2.0, "magnetisation_T": 0.42, "site_moments_μB": {"Co": 1.25, "Ti": -0.23}, "spin_polarisation_at_fermi_level_percent": 100, "whole_band_gap_of_the_insulating_spin_eV": 1.11, "with_spin_orbit": {"sizes_of_spin_moments_μB": {"Co": 1.25, "Ti": 0.23}, "net_spin_moment_μB_per_formula_unit": 2.0}, "without_it_on_the_same_k_points": {"sizes_of_spin_moments_μB": {"Co": 1.25, "Ti": 0.23}, "net_spin_moment_μB_per_formula_unit": 2.0}, "list_of_orders": [{"order": "parallel spins", "energy_meV_per_magnetic_atom": 0}, {"order": "spins opposed in 1/6 of the Co–Co pairs at 3.03 Å", "energy_meV_per_magnetic_atom": 59}, {"order": "spins opposed in 1/3 of the Co–Co pairs at 3.03 Å", "energy_meV_per_magnetic_atom": 123}, {"order": "spins opposed in half of the Co–Co pairs at 3.03 Å", "energy_meV_per_magnetic_atom": 137}, {"order": "spins opposed in all of the Co–Co pairs at 3.03 Å (0.9 μB on Co)", "energy_meV_per_magnetic_atom": 356}]}, "measured": ["The measured magnetic order is ferromagnetic, down to 5 K, by SQUID magnetometry, on a polycrystal (Majumdar et al., arXiv:cond-mat/0506126, 2005).", "The measured net moment is 1.97 μB per formula unit, at 5 K, by SQUID magnetometry, on a polycrystal (Barth et al., arXiv:0907.3562, 2009).", "A real order can be non-collinear, or repeat over a longer distance than any of the few arrangements that are calculated.", "A measured moment includes the orbital part, which a calculation without spin–orbit coupling leaves out.", "Measured: ordered moment 1.03 μB (for Co, Moment per Co).", "Measured: saturation moment per atom 0.5 μB (low temperature compared to Tc, SQUID magnetometry).", "Measured: saturation moment per atom 0.5 μB (L2_1 Heusler).", "Measured: saturation moment per atom 0.482 μB (at 4.2 or 5 K).", "Measured: saturation moment per atom 0.4925 μB (L2_1 Heusler, 5 K, SQUID magnetometry).", "Measured: saturation moment per atom 0.49 μB."], "ground_state": {"method": "r²SCAN", "program": "dft", "energy_above_hull_meV_per_atom": 0}, "notes_on_the_results": {"notes": ["By their coarse meshes of k-points, the list's energies can be several meV off.", "This is the lowest state found from eight collinear starts. The list's distances and energies, per Co, are from rougher runs with fewer k-points, on the structure relaxed from parallel spins. With the two compared states relaxed and with the full k-points, the best other state of short period lies 123 meV per Co higher. An order that turns over less often, as with two layers up and two down, lies closer to parallel spins, at +56 meV per Co with the full k-points, but isn't counted as the best other state. The list leaves out further states, from +179 up.", "It is a half-metal, with its gap in the minority spin."]}}